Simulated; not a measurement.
{"formula": "LiAc4Ti3O12", "space_group": "P-1", "property": "refractive index and optical absorption", "method": {"name": "r²SCAN+U by independent particles, moved to HSE06's gap, without excitons, local fields, phonons or spin–orbit coupling", "program": "dft", "known_error": "We have no test on magnets, and in our tests on 54 other crystals with direct gaps over 1.2 eV, it missed the refractive index measured below the gap by 3% on average."}, "notes": ["In a magnet one shift for all transitions is crude, and those within an ion's own shell, which colour many such crystals, are missing.", "HSE06 can hold up moments and open a false gap in a compound that is really a metal, as many with one d electron or a mixed valence are.", "The onsets share the error of HSE06's gap. In our tests on seven magnetic oxides of Ti or V, HSE06's gap was 0.9 to 2.2 eV wider than the measured one.", "The remaining notes are on the crystal's structure and ground state.", "r²SCAN+U can choose the wrong magnetic order, or give one to a crystal that really has none.", "A U can give moments to a compound with one d electron that really has none, as it does the metal SrVO₃, and VO₂, whose ions really pair."], "values": {"refractive_index_at_long_wavelengths": 2.27, "electronic_permittivity": 5.14, "refractive_index_at_589_nm": 2.37, "refractive_index_at_589_nm_by_polarisation": {"at 39° from b": 1.96, "at 6° from c": 2.52, "at 40° from a": 2.85}, "birefringence_at_long_wavelengths": 0.122, "birefringence_at_589_nm": 0.884, "abbe_number": null, "onset_of_direct_absorption_at_1_per_μm_eV": 1.87, "onset_above_band_gap_eV": 0.22, "onset_of_direct_absorption_at_10_per_μm_eV": 1.97, "direct_absorption_at_589_nm_per_μm": 15, "efficiency_of_an_ideal_solar_cell_0.5_μm_thick_by_direct_absorption_percent": 17.6}, "structure": {"cell": {"a": 5.63, "b": 5.691, "c": 7.965, "alpha": 89.87, "beta": 90.7, "gamma": 89.82}, "sites": [["Li", "1a", 0, 0, 0], ["Ac", "2i", 0.0098, 0.4988, 0.2391], ["Ac", "2i", 0.4876, 0.9963, 0.7616], ["Ti", "1b", 0, 0, 0.5], ["Ti", "1e", 0.5, 0.5, 0], ["Ti", "1h", 0.5, 0.5, 0.5], ["O", "2i", 0.0068, 0.0601, 0.7369], ["O", "2i", 0.2287, 0.7328, 0.5339], ["O", "2i", 0.2552, 0.7353, 0.9736], ["O", "2i", 0.2683, 0.2241, 0.4674], ["O", "2i", 0.2636, 0.2581, 0.027], ["O", "2i", 0.4983, 0.4463, 0.75]], "relaxed_in": "r²SCAN+U (U = 1.4 eV on Ti)", "starting_structure": "a guess, made by putting other elements into another crystal's structure, and relaxing or resizing it with learned potentials"}, "ground_state": {"method": "r²SCAN+U", "program": "dft", "energy_above_hull_meV_per_atom": 0, "magnetic_order": "antiferromagnetic"}, "notes_on_the_results": {"notes": ["Every transition is moved up by 0.76 eV, which makes the least direct gap 1.82 eV, as in HSE06. The band gap in HSE06 is 1.65 eV, and without phonons nothing is absorbed between the two. The calculated cell, of 40 atoms, is nearly 4 copies of a smaller one, whose bands it folds together, so the least direct gap here may be an indirect gap of that smaller cell.", "The transition across r²SCAN+U's least direct gap is forbidden or nearly so: its Kane energy 2|p|²/m is under 0.01 eV. No transition at that point up to 3.0 eV higher has a mean Kane energy of 1 eV.", "Some polarisation reaches 1 per μm at 1.84 eV, and at 2.05 eV all of them do, a spread of 0.20 eV. The first polarisation lies at 39° from a and the last along c, 85° apart.", "Up to 9 eV, the mean ε₂, smoothed by 0.1 eV, has peaks of 3.5 at 2.1 eV and 4.4 at 6.1 eV.", "Light of 589 nm lies above the direct gap, so the index there is the real part of a complex one, which we haven't tested and which can change fast with the wavelength. The mean index doesn't rise from 656 nm to 486, where it is 2.84 and 1.94, so it has no Abbe number.", "Sunlight (AM1.5G) offers 24.2 mA/cm² above the band gap of 1.65 eV, of which a film 500 nm thick on a mirror, with no reflection at its front, absorbs 14.3 by direct transitions. With only the radiative loss of a perfect absorber with that gap, a film's efficiency would be 17.6%."]}, "run_times": {"this_property": ["HSE06 single point with band energies (40 atoms, 8 k-points, bands at 3 k-points, spin-polarised): 3.8 min on 32 vCPUs (Intel Xeon).", "r²SCAN+U single point with independent-particle optics, 2 runs (40 atoms, 75 k-points, spin-polarised): 6.0 min (1 k-point for the optics, 176 empty bands) and 2.5 h (239 empty bands, k·p interpolation between the k-points) on 16 vCPUs (Intel Xeon).", "Together these used 44 vCPU-hours."]}}